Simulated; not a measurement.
{"formula": "CaLaCuSe3", "space_group": "Cmcm", "property": "electronic permittivity and Born charges", "method": {"name": "HSE06 perturbation theory, with the ions held, on the structure from r²SCAN+rVV10", "program": "dft", "known_error": "In our tests of HSE06 on 19 crystals without moments, the electronic permittivity was typically 2% from the measured one, and at worst 35% too low."}, "notes": ["The indices and the reflectance, at normal incidence, hold well below the gap and above the vibrations, and the polarisability is by Clausius and Mossotti's relation. A single permittivity is a mean over directions, and the single index and the reflectance follow from the mean electronic permittivity. The principal indices are listed lowest first, and the birefringence is their spread.", "Tensors have x along a and y in the plane of a and b, and a Born tensor is that of the atom at its site's listed position, with a row for each direction of the field. An element's sites are numbered in the structure's order.", "The structure's stability wasn't tested in HSE06.", "The remaining notes are on the crystal's structure and ground state.", "r²SCAN+rVV10 puts Cu's and Ag's filled d levels too high, so such a compound's gap is typically 0.6 to 1.1 eV too narrow, and can close."], "caution": "Some of these results are doubtful; see the notes after them.", "values": {"electronic_permittivity": 6.59, "refractive_index": 2.57, "principal_refractive_indices": [2.486, 2.605, 2.607], "birefringence": 0.121, "reflectance_below_the_gap": 0.193, "electronic_polarisability_Å3_per_formula_unit": 23.1, "electronic_permittivity_tensor": [[6.79, 0, 0], [0, 6.18, 0], [0, 0, 6.79]], "born_charges_e": [{"site": "Ca", "mean": 2.79, "tensor": [[2.88, 0, 0], [0, 3.15, 0], [0, 0, 2.33]]}, {"site": "La", "mean": 3.93, "tensor": [[4.33, 0, 0], [0, 2.72, 0.39], [0, 0.71, 4.73]]}, {"site": "Cu", "mean": 0.46, "tensor": [[0.61, 0, 0], [0, 0.54, 0], [0, 0, 0.21]]}, {"site": "Se1", "mean": -2.44, "tensor": [[-2.26, 0, 0], [0, -2.13, 0], [0, 0, -2.92]]}, {"site": "Se2", "mean": -2.36, "tensor": [[-2.78, 0, 0], [0, -2.14, 0.38], [0, 0.64, -2.18]]}]}, "structure": {"cell": {"a": 4.082, "b": 13.043, "c": 11.192}, "sites": [["Ca", "4c", 0, 0.2453, 0.25], ["La", "4a", 0, 0, 0], ["Cu", "4c", 0, 0.5266, 0.25], ["Se", "4c", 0, 0.9143, 0.25], ["Se", "8f", 0, 0.3516, 0.5847]], "relaxed_in": "r²SCAN+rVV10", "starting_structure": "a calculated one from the Alexandria database"}, "ground_state": {"method": "r²SCAN+rVV10", "program": "dft", "energy_above_hull_meV_per_atom": 53, "magnetic_order": "none"}, "notes_on_the_results": {"notes": ["Those differ slightly, which adds to the error of any difference between the runs, and can by itself fail a check.", "The field's first k-mesh was too coarse, so HSE06's response is from a finer one.", "Where the gap without exact exchange is narrow or closed, as it is here, HSE06's electronic permittivity can be far off."]}, "run_times": {"this_property": ["HSE06 single point (12 atoms, 20 k-points): 29 s on 16 vCPUs (Intel Xeon).", "HSE06 DFPT permittivity and Born charges with their ground state (12 atoms, 20 k-points): 27 min on 16 vCPUs (Intel Xeon).", "r²SCAN DFPT permittivity and Born charges with their ground state (12 atoms, 20 k-points): 6.5 min on 4 vCPUs (Intel Xeon).", "r²SCAN DFPT permittivity and Born charges with their ground state (12 atoms, 81 k-points, further k-points of its own for the field's response): 53 s on 16 vCPUs (AMD EPYC).", "HSE06 DFPT permittivity and Born charges with their ground state (12 atoms, 96 k-points, further k-points of its own for the field's response): 3.1 min on 32 vCPUs (AMD EPYC).", "Together these used 9.7 vCPU-hours."]}}